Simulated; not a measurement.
{"formula": "Ti4TaMn5", "space_group": "P4/mmm", "property": "magnetic ordering temperature, exchange couplings and magnons", "method": {"name": "r²SCAN linear response, with a classical Monte Carlo", "program": "The DFT code and UppASD 6.0.2"}, "notes": ["The spins are turned slightly, with all the electrons free to relax, and the energy is mapped on E = −Σ J e·e over pairs of unit vectors, so a positive J favours parallel spins.", "The Curie–Weiss temperature is much rougher than an ordering temperature, and can have the wrong sign where couplings compete.", "A coupling's neighbours are the number of such pairs that an atom of its first site has, on average.", "An element's sites are numbered as they come in the structure.", "The values leave out spin–orbit coupling.", "The remaining notes are on the crystal's structure and ground state.", "r²SCAN can give a metal moments that are too large, or that the real one lacks, and can choose the wrong order."], "caution": "Some of these results are doubtful; see the notes after them.", "values": {"curie_temperature_K": 650, "mean_field_temperature_K": 966, "curie_weiss_temperature_K": 958, "model_keeps_the_order": true, "magnon_bandwidth_meV": 534, "mean_spins_with_what_they_induce_μB": {"Mn1": 1.33, "Mn2": 0.38, "Mn3": 1.59}, "chief_couplings": [{"pair": "Mn1–Mn1", "distance_Å": 3.03, "neighbours": 4, "J_meV": 22.1}, {"pair": "Mn1–Mn1", "distance_Å": 4.28, "neighbours": 4, "J_meV": 5.8}, {"pair": "Mn2–Mn2", "distance_Å": 3.03, "neighbours": 4, "J_meV": 1.7}, {"pair": "Mn2–Mn2", "distance_Å": 3.04, "neighbours": 1, "J_meV": 1.9}, {"pair": "Mn3–Mn3", "distance_Å": 3.03, "neighbours": 4, "J_meV": 39.6}, {"pair": "Mn3–Mn3", "distance_Å": 6.05, "neighbours": 4, "J_meV": 11.3}, {"pair": "Mn2–Mn3", "distance_Å": 3.03, "neighbours": 1, "J_meV": 9.7}, {"pair": "Mn2–Mn3", "distance_Å": 4.28, "neighbours": 4, "J_meV": 2.9}, {"pair": "Mn1–Mn3", "distance_Å": 3.04, "neighbours": 2, "J_meV": 26.2}, {"pair": "Mn1–Mn3", "distance_Å": 4.29, "neighbours": 8, "J_meV": 4.6}]}, "structure": {"cell": {"a": 3.026, "c": 15.196}, "sites": [["Ti", "2g", 0, 0, 0.1945], ["Ti", "2g", 0, 0, 0.4042], ["Ta", "1a", 0, 0, 0], ["Mn", "1d", 0.5, 0.5, 0.5], ["Mn", "2h", 0.5, 0.5, 0.1002], ["Mn", "2h", 0.5, 0.5, 0.2998]], "relaxed_in": "r²SCAN", "starting_structure": "a calculated one from the Alexandria database"}, "ground_state": {"method": "r²SCAN", "program": "dft", "energy_above_hull_meV_per_atom": 3, "magnetic_order": "ferrimagnetic", "kind_of_order_is_decided_in_this_method": false}, "notes_on_the_results": {"notes": ["In this calculation it is a metal. The moments on Ti1 (0.66 μB), Ti2 (0.89 μB) and Ta (0.23 μB) count as induced, and not as spins. Induced moments are by Hirshfeld's partitioning. The spins of Mn1 and Mn2 are given the atoms' own moments, by Hirshfeld's partitioning, since the DFT code's figure for the moment that turns with each is much smaller, or of the other sign. The magnons depend on that choice, and are rough.", "All of one atom's couplings add up to: Mn1 +232, Mn2 +44.1, Mn3 +284 meV. The model fades them out between 12 and 24 Å, and each sum is of the faded ones, though the chief couplings are given whole.", "In the model this order is stable against every small turn, so no spiral, canting or other order lies lower.", "Near its ordering temperature its more weakly coupled spins have lost most of their order, which loosens the ties among the rest. So that temperature is from a second Monte Carlo, on a larger sample that is shaped for the stiffness left there. It is only an estimate, and may be the temperature at which the order spreads across one of that sample's layers.", "The magnons are from linear spin-wave theory without anisotropy, and the stiffness D of ħω = Dq² is 820 meV Å², the geometric mean of three principal values that run from 560 to 1000. That is an exchange stiffness A of 8.9 pJ/m. The stiffness is for the crystal's own net moment, which is 0.72 times the sum of the model's spins. But the long waves depend too much on distant couplings for that to be given as a value. The higher magnons would be broadened by the electrons' spin flips.", "The response is on a k-mesh of 648 points, with a smearing of 0.1 eV.", "A metal's distant couplings converge slowly. In our test on 142 metals of up to 16 atoms, by the force theorem, a k-mesh 1.5 times as fine, with the couplings faded out by 36 Å, changed the mean-field temperature by a median 1%. It changed those stiffnesses and magnon speeds that we would give as values by a median 3%, and one in ten by over 14%, and it reversed the order's stability against small turns in 9 of the metals.", "The remaining notes are on the crystal's structure and ground state.", "The magnetic order is undecided, since the lowest states are too close to rank with confidence."]}, "run_times": {"this_property": ["r²SCAN single point (10 atoms, 98 k-points, spin-polarised, light settings): 11 s on 4 vCPUs (AMD EPYC).", "r²SCAN single point with exchange couplings (10 atoms, 648 k-points, spin-polarised): 6.6 min on 8 vCPUs (AMD EPYC).", "UppASD, classical Heisenberg Monte Carlo temperature scan with the model's ground state and spin waves (5 spins and 5,255 couplings per cell, supercells of some thousands of spins): 26 min on 4 vCPUs (AMD EPYC).", "UppASD, classical Heisenberg Monte Carlo temperature scan on a larger sample (a supercell of some tens of thousands of spins): 11 min on 16 vCPUs (AMD EPYC).", "Together these used 5.5 vCPU-hours."]}}